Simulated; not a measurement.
{"formula": "NiRh2Pt9", "space_group": "P4/mmm", "property": "band gap", "method": {"name": "HSE06, without phonons or spin–orbit coupling", "program": "dft", "known_error": "In our tests HSE06 closed several narrow gaps, of up to 0.3 eV, and an optical one of 0.75 eV. A zero can also be false where the real crystal has a lower symmetry."}, "notes": ["The remaining notes are on the crystal's structure and ground state.", "The magnetic orders were compared without spin–orbit coupling, which is strong on Rh, and can change which is lowest.", "r²SCAN can give a metal moments that are too large, or that the real one lacks, and can choose the wrong order."], "values": {"band_gap_eV": 0.0}, "structure": {"cell": {"a": 3.889, "c": 11.72}, "sites": [["Ni", "1a", 0, 0, 0], ["Rh", "2g", 0, 0, 0.3308], ["Pt", "1c", 0.5, 0.5, 0], ["Pt", "2e", 0, 0.5, 0.5], ["Pt", "2h", 0.5, 0.5, 0.3312], ["Pt", "4i", 0, 0.5, 0.1626]], "relaxed_in": "r²SCAN", "starting_structure": "a calculated one from the Alexandria database"}, "ground_state": {"method": "r²SCAN", "program": "dft", "energy_above_hull_meV_per_atom": 11, "band_gap_eV": 0.0, "band_gap_with_spin_orbit_eV": 0.0, "magnetic_order": "ferromagnetic"}, "notes_on_the_results": {"notes": ["Neither spin has a gap at the Fermi level in HSE06."]}, "run_times": {"this_property": ["HSE06 single point with band energies (12 atoms, 147 k-points, bands at 11 k-points, spin-polarised): 2.0 min on 16 vCPUs (AMD EPYC).", "HSE06 single point (12 atoms, 147 k-points, spin-polarised): 75 s on 16 vCPUs (AMD EPYC).", "Together these used 52 vCPU-minutes."]}}